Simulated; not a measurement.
{"material": "amorphous SiO₂/largely crystalline HfO₂ with an oxide layer of 75% Sr and 25% Nb", "family": "dipole layers between amorphous silica and largely crystalline hafnia", "design": {"dopant": "Nb", "codopant": "Sr", "share": 75}, "added_cations_1e14_per_cm2": {"Nb": 1.81, "Sr": 5.44}, "method": "Learned potentials made this structure. NEP89 quenched the two films, and PET-MAD relaxed them, and then, with every mass set to 25 u, melted the middle of the stack at 5000 K, held it at 3200 K for 4.5 ps, cooled it to 1400 K in 9 ps and then to 100 K, and relaxed it. r²SCAN at 500 eV (PAW, Γ point, dipole correction) then relaxed it for up to 12 steps, towards 0.12 eV/Å. Atoms tagged 0 stayed where the potentials put them, and those tagged 2 moved as one body. The undoped stacks' and crystalline oxides' values were calculated beforehand in the DFT code, with the same PAW files. A threshold shift is the vacuum step of a blank, which is the same stack with a layer of HfO₂, less this stack's.", "check_against_measurements": "This method missed its check: for six elements, differences between mean shifts were 0.32 V off, where 0.25 was allowed and predicting no change gives 0.44. That supports a large change's direction, and not its size. The other quantities are unchecked. No measured shift was compared for Nb. Measured with Sr alone, in other stacks: the most negative of five caps of unknown dose (Kirsch et al., Applied Physics Letters, 2008), whose shifts were 0.25 to 0.6 V in size (Sivasubramani et al., VLSI Symposium 2007).", "limits": "There is no silicon channel, gate metal or fixed charge, and the layer was put at the interface by hand. The potentials have no explicit long-range electrostatics. PET-MAD's energies favour large dipoles more than r²SCAN's do, so it probably exaggerates differences between layers. The slab's free faces can set its gap. The melt's height is fixed by an assumed volume for each oxide, which the added thickness mostly repeats.", "note": "This is one small glass. Its step scatters from glass to glass by 0.6 to 1.2 V, depending on the layer, so only the mean of many is a prediction. A state's shares are as the DFT code divides it among the atoms, and another division would give other shares.", "zero_of_the_shifts": "The blank only adds HfO₂ to HfO₂, which should shift nothing, yet its vacuum step lies 0.26 ± 0.05 V from that of the stack with no layer, for an unknown cause. So the zero of these shifts is unsure by about that much, and those from the blank were mostly more negative than the measured ones.", "threshold_shift_of_all_cells_V": {"mean": -0.974, "standard_error": 0.083, "cells": 128, "mean_from_the_stack_with_no_layer": -0.709}, "r2SCAN": {"vacuum_step_hafnia_less_silica_eV": 0.227, "slab_gap_eV": 3.302, "highest_filled_state_shares": {"O": 0.94, "Si": 0.04, "Hf": 0.01, "Sr": 0.02, "Nb": 0.0}, "lowest_empty_state_shares": {"O": 0.33, "Si": 0.0, "Hf": 0.06, "Sr": 0.01, "Nb": 0.6}, "threshold_shift_V": -2.017, "largest_force_left_eV_per_angstrom": 0.101, "dopants": {"Nb": {"effective_coordination_number": 4.84, "oxygen_bond_angstrom": 1.934, "share_of_its_oxygens_on_Si": 0.0, "share_of_its_oxygens_on_Hf": 0.73}, "Sr": {"effective_coordination_number": 5.08, "oxygen_bond_angstrom": 2.533, "share_of_its_oxygens_on_Si": 0.48, "share_of_its_oxygens_on_Hf": 0.4}}, "Si_O_Si_bridges": 45, "oxygens_on_one_Si": 6, "O_O_bonds": 0}, "structure_from_the_learned_potentials": {"cell_angstrom": [10.5, 10.5, 29.0], "elements": "O O Si O Si O Si O O O O Si O Si O O Si O O O O O O Si O O O O Si O O O Si Si Si O O Si O O Si O Si O O Si Si O O Si O Si Si O Si Si O O O O O O O O O O O Si O O Si Si Hf O O Hf O Hf Hf O O O O O O Hf O Hf O O O O O Hf Hf O Hf Hf O O Hf Hf O O Hf Hf Hf O O Hf O Hf O O O O O O Hf Hf O O O Hf O Hf O O O O O O O O O O O O Hf O O O Hf Hf O Sr Sr O Nb O Nb O O Sr O O O O O Sr O Sr Sr", "tags": "1110001100010010101011111100111101111010010011000101000010111001101101012222221122122222112122221221112112112121112222121212112111211111211211211111111111111111111", "positions_angstrom": [[7.861, 3.104, 10.06], [3.632, 6.138, 9.488], [0.455, 5.995, 10.435], [10.055, 2.446, 8.854], [4.059, 4.326, 5.904], [10.076, 6.903, 7.696], [3.209, 6.635, 11.009], [6.522, 1.35, 13.95], [9.13, 8.247, 5.818], [6.52, 6.773, 7.659], [8.006, 0.011, 5.75], [4.712, 9.098, 10.619], [5.602, 4.932, 5.839], [1.937, 6.441, 5.597], [1.106, 7.316, 9.607], [5.473, 0.71, 6.487], [4.964, 4.562, 11.72], [7.048, 4.171, 7.891], [7.511, 7.023, 12.47], [9.766, 10.467, 7.603], [9.07, 0.411, 10.079], [5.552, 8.042, 9.739], [4.466, 10.318, 9.559], [3.999, 1.313, 9.205], [5.299, 2.343, 9.113], [9.908, 6.8, 11.48], [3.003, 5.303, 5.058], [2.064, 6.485, 7.222], [9.78, 10.336, 11.45], [9.953, 3.23, 13.965], [1.45, 4.776, 9.257], [3.487, 3.875, 11.557], [3.913, 1.186, 6.331], [8.477, 7.618, 11.351], [6.484, 3.492, 9.299], [4.395, 6.085, 12.041], [1.787, 6.004, 11.534], [9.46, 9.825, 6.113], [5.776, 4.56, 10.32], [7.665, 1.368, 7.944], [1.809, 9.397, 5.854], [8.049, 7.719, 9.739], [6.841, 5.403, 6.836], [6.835, 9.361, 7.863], [8.698, 9.172, 11.914], [9.451, 3.506, 9.959], [6.793, 7.977, 8.718], [0.389, 10.054, 5.329], [3.007, 0.001, 5.621], [2.978, 2.38, 11.81], [3.948, 2.685, 5.612], [2.73, 5.258, 8.52], [1.074, 7.456, 8.057], [0.328, 6.162, 5.292], [9.141, 1.09, 8.619], [9.542, 6.713, 6.17], [1.596, 2.158, 12.606], [3.537, 4.511, 7.385], [2.92, 1.714, 10.34], [4.116, 1.656, 12.726], [9.679, 5.093, 9.781], [3.166, 1.264, 7.776], [1.465, 8.93, 7.417], [9.647, 0.992, 12.656], [3.31, 8.251, 10.983], [2.218, 7.992, 5.092], [0.765, 9.866, 11.387], [5.294, 2.326, 13.718], [8.254, 5.712, 6.056], [10.162, 3.264, 11.377], [6.946, 0.243, 6.993], [10.46, 2.413, 12.716], [9.849, 8.791, 23.504], [2.845, 2.294, 21.935], [8.094, 4.698, 23.931], [8.098, 0.884, 22.416], [9.843, 2.296, 21.932], [4.596, 0.884, 22.419], [2.925, 2.477, 16.148], [4.423, 1.102, 20.071], [2.845, 7.541, 21.919], [1.097, 9.936, 23.936], [9.429, 9.313, 18.926], [8.1, 9.94, 23.937], [9.847, 5.014, 22.116], [6.348, 8.792, 23.508], [6.346, 10.268, 22.127], [1.098, 6.129, 22.399], [6.764, 9.301, 18.847], [6.001, 6.614, 18.127], [4.594, 9.939, 23.942], [0.727, 9.4, 16.811], [9.852, 7.542, 21.916], [2.847, 3.547, 23.517], [6.346, 3.55, 23.512], [8.095, 2.254, 23.888], [2.788, 2.492, 19.655], [9.845, 3.548, 23.514], [9.848, 10.268, 22.12], [1.002, 3.551, 19.521], [2.788, 9.608, 16.186], [4.537, 5.087, 18.604], [4.598, 2.252, 23.892], [4.622, 3.642, 20.042], [6.292, 7.568, 19.827], [1.097, 0.883, 22.414], [9.824, 2.53, 19.89], [8.25, 3.691, 19.746], [1.097, 7.493, 23.875], [9.995, 7.502, 19.839], [1.097, 4.692, 23.932], [9.639, 8.058, 16.457], [3.016, 6.454, 18.175], [1.11, 8.83, 19.998], [6.347, 5.015, 22.111], [8.1, 7.499, 23.87], [6.342, 2.294, 21.932], [2.849, 5.012, 22.118], [2.834, 7.705, 19.745], [8.098, 6.132, 22.397], [1.111, 6.345, 20.252], [4.598, 4.696, 23.933], [8.114, 6.748, 20.273], [2.846, 8.79, 23.507], [1.096, 1.104, 20.296], [4.871, 10.253, 18.632], [1.092, 2.249, 23.889], [4.605, 6.299, 20.297], [9.876, 6.807, 17.956], [2.368, 0.756, 15.193], [6.349, 7.545, 21.918], [8.354, 10.111, 16.5], [9.77, 1.326, 18.193], [6.227, 4.115, 17.998], [2.872, 9.333, 18.349], [2.337, 1.307, 17.967], [4.6, 7.498, 23.87], [0.084, 7.008, 15.205], [6.5, 2.758, 19.672], [2.847, 10.266, 22.123], [7.787, 7.201, 15.88], [4.611, 8.766, 20.004], [4.597, 6.131, 22.397], [0.952, 10.325, 18.653], [5.706, 3.762, 12.91], [8.368, 2.065, 15.315], [3.004, 5.964, 14.538], [8.107, 1.122, 20.253], [8.138, 0.118, 18.283], [7.934, 4.407, 15.73], [6.798, 5.636, 16.508], [3.258, 3.633, 17.923], [6.529, 1.288, 18.205], [6.743, 9.217, 13.696], [1.907, 3.991, 15.6], [3.032, 8.365, 14.736], [5.179, 9.576, 12.042], [4.644, 10.189, 16.675], [4.561, 2.784, 15.085], [2.575, 9.929, 12.868], [5.24, 5.659, 15.632], [9.121, 5.611, 13.858], [1.07, 5.097, 17.638]]}, "structure_after_r2SCAN": {"cell_angstrom": [10.5, 10.5, 29.0], "elements": "O O Si O Si O Si O O O O Si O Si O O Si O O O O O O Si O O O O Si O O O Si Si Si O O Si O O Si O Si O O Si Si O O Si O Si Si O Si Si O O O O O O O O O O O Si O O Si Si Hf O O Hf O Hf Hf O O O O O O Hf O Hf O O O O O Hf Hf O Hf Hf O O Hf Hf O O Hf Hf Hf O O Hf O Hf O O O O O O Hf Hf O O O Hf O Hf O O O O O O O O O O O O Hf O O O Hf Hf O Sr Sr O Nb O Nb O O Sr O O O O O Sr O Sr Sr", "tags": "1110001100010010101011111100111101111010010011000101000010111001101101012222221122122222112122221221112112112121112222121212112111211111211211211111111111111111111", "positions_angstrom": [[7.856, 3.118, 10.06], [3.642, 6.165, 9.451], [0.473, 5.99, 10.416], [10.055, 2.446, 8.854], [4.059, 4.326, 5.904], [10.076, 6.903, 7.696], [3.232, 6.668, 10.972], [6.57, 1.309, 13.782], [9.13, 8.247, 5.818], [6.52, 6.773, 7.659], [8.006, 0.011, 5.75], [4.734, 9.112, 10.607], [5.602, 4.932, 5.839], [1.937, 6.441, 5.597], [1.111, 7.318, 9.601], [5.473, 0.71, 6.487], [4.992, 4.609, 11.689], [7.048, 4.171, 7.891], [7.47, 6.966, 12.354], [9.766, 10.467, 7.603], [8.982, 0.417, 10.067], [5.552, 8.049, 9.723], [4.483, 10.353, 9.57], [4.01, 1.336, 9.19], [5.301, 2.368, 9.088], [9.912, 6.787, 11.445], [3.003, 5.303, 5.058], [2.064, 6.485, 7.222], [9.76, 10.305, 11.379], [9.985, 3.146, 13.962], [1.468, 4.778, 9.269], [3.504, 3.935, 11.529], [3.913, 1.186, 6.331], [8.476, 7.61, 11.313], [6.484, 3.509, 9.293], [4.423, 6.131, 11.993], [1.814, 6.03, 11.519], [9.46, 9.825, 6.113], [5.781, 4.605, 10.275], [7.665, 1.368, 7.944], [1.809, 9.397, 5.854], [8.075, 7.744, 9.698], [6.841, 5.403, 6.836], [6.835, 9.361, 7.863], [8.718, 9.14, 11.912], [9.445, 3.514, 9.952], [6.793, 7.977, 8.718], [0.389, 10.054, 5.329], [3.007, 0.001, 5.621], [3.006, 2.432, 11.741], [3.948, 2.685, 5.612], [2.737, 5.266, 8.515], [1.074, 7.456, 8.057], [0.328, 6.162, 5.292], [9.141, 1.09, 8.619], [9.542, 6.713, 6.17], [1.62, 2.187, 12.512], [3.537, 4.511, 7.385], [2.904, 1.78, 10.272], [4.16, 1.67, 12.586], [9.693, 5.091, 9.745], [3.166, 1.264, 7.776], [1.465, 8.93, 7.417], [9.726, 0.947, 12.592], [3.308, 8.278, 10.906], [2.218, 7.992, 5.092], [0.731, 9.844, 11.151], [5.35, 2.297, 13.589], [8.254, 5.712, 6.056], [10.121, 3.305, 11.393], [6.946, 0.243, 6.993], [10.489, 2.388, 12.682], [9.8, 8.695, 23.159], [2.796, 2.198, 21.59], [8.045, 4.602, 23.586], [8.049, 0.788, 22.07], [9.794, 2.2, 21.587], [4.547, 0.788, 22.074], [2.892, 2.417, 15.884], [4.427, 1.036, 19.722], [2.796, 7.445, 21.574], [1.048, 9.84, 23.591], [9.395, 9.218, 18.604], [8.051, 9.844, 23.592], [9.798, 4.918, 21.771], [6.298, 8.696, 23.163], [6.296, 10.172, 21.781], [1.05, 6.033, 22.054], [6.719, 9.198, 18.521], [5.956, 6.514, 17.798], [4.544, 9.843, 23.596], [0.689, 9.295, 16.484], [9.803, 7.446, 21.571], [2.798, 3.451, 23.172], [6.297, 3.454, 23.167], [8.046, 2.158, 23.543], [2.732, 2.405, 19.352], [9.796, 3.452, 23.169], [9.799, 10.172, 21.775], [0.935, 3.448, 19.21], [2.755, 9.537, 15.884], [4.469, 5.006, 18.284], [4.549, 2.156, 23.547], [4.553, 3.57, 19.733], [6.246, 7.473, 19.496], [1.048, 0.787, 22.069], [9.758, 2.428, 19.547], [8.169, 3.563, 19.411], [1.048, 7.397, 23.529], [9.948, 7.415, 19.512], [1.048, 4.596, 23.587], [9.628, 7.935, 16.126], [2.965, 6.382, 17.824], [1.066, 8.742, 19.668], [6.298, 4.919, 21.766], [8.051, 7.403, 23.525], [6.293, 2.198, 21.587], [2.8, 4.916, 21.773], [2.787, 7.622, 19.412], [8.049, 6.036, 22.052], [1.065, 6.257, 19.899], [4.549, 4.6, 23.588], [8.065, 6.662, 19.93], [2.798, 8.694, 23.162], [1.038, 1.007, 19.954], [4.825, 10.15, 18.297], [1.044, 2.153, 23.544], [4.554, 6.22, 19.954], [9.828, 6.71, 17.63], [2.352, 0.7, 14.913], [6.3, 7.449, 21.573], [8.304, 9.948, 16.186], [9.717, 1.24, 17.829], [6.137, 4.021, 17.671], [2.832, 9.252, 18.032], [2.333, 1.201, 17.656], [4.551, 7.402, 23.525], [0.106, 6.827, 14.939], [6.402, 2.653, 19.327], [2.798, 10.17, 21.778], [7.766, 7.093, 15.543], [4.571, 8.685, 19.672], [4.548, 6.035, 22.052], [0.911, 10.229, 18.328], [5.758, 3.753, 12.818], [8.362, 1.952, 15.214], [2.757, 5.974, 14.29], [8.067, 0.986, 19.898], [8.09, 0.004, 17.975], [7.754, 4.274, 15.407], [6.678, 5.563, 16.16], [3.169, 3.559, 17.644], [6.493, 1.189, 17.842], [6.637, 9.118, 13.814], [1.895, 3.92, 15.302], [2.916, 8.341, 14.408], [5.194, 9.558, 12.031], [4.663, 9.99, 16.326], [4.607, 2.692, 14.964], [2.522, 9.986, 12.646], [5.111, 5.633, 15.314], [9.036, 5.452, 13.642], [1.012, 5.005, 17.341]]}, "run_times": ["melt and quench of 2 cells with the learned potential PET-MAD, 64 runs (163 atoms): 3,030 to 8,620 s each on 4 vCPUs (AMD EPYC, Intel Xeon).", "r²SCAN relaxation, 128 runs (163 atoms): 146 to 1,236 s each on 16 vCPUs (AMD EPYC, Intel Xeon).", "HSE06 single point, 4 runs (163 atoms): 432 to 804 s each on 16 vCPUs (AMD EPYC)."]}